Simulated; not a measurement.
{"formula": "PdIn6Sb2", "space_group": "P-62m", "property": "Mössbauer parameters", "of": {"nucleus": "121Sb"}, "method": {"name": "r²SCAN+rVV10", "program": "dft", "known_error": "In our tests its isomer shifts missed 16 measured ones by 0.5 mm/s on average, and its quadrupole couplings missed 83 measured ones of various elements, three of them Sb's, by 10% in the median."}, "notes": ["The parameters are for atoms at rest. Velocities are for the γ ray of 37.13 keV. The coupling is eQVzz, for the ground level's tabulated quadrupole moment Q of −543 mb (Stone, IAEA, INDC(NDS)-0833, 2021).", "The isomer shift is against InSb, from the density at the nucleus by a straight line that is fitted to the measured shifts of 16 sites. In our tests that line put InSb itself at +0.47 mm/s, and not at zero. How well it ranks similar crystals hasn't been tested.", "Spin–orbit coupling is left out, which can move the gradients at and beside In and Sb. In our tests it moved some heavy elements' by next to nothing, and Bi's in Bi₂Se₃ by over half."], "structure": {"cell": {"a": 7.801, "c": 4.276}, "sites": [["Pd", "1a", 0, 0, 0], ["In", "3f", 0.3735, 0, 0], ["In", "3g", 0.7605, 0, 0.5], ["Sb", "2d", "1/3", "2/3", 0.5]], "relaxed_in": "r²SCAN+rVV10", "starting_structure": "a calculated one from the Alexandria database"}, "values": {"sites": {"Sb": {"isomer_shift_mm_per_s": -1.87, "quadrupole_coupling_mm_per_s": 3.82, "Vzz_1e21_V_per_m2": -8.72, "asymmetry": 0, "Vzz_axis": "along c"}}}, "ground_state": {"method": "r²SCAN+rVV10", "program": "dft", "energy_above_hull_meV_per_atom": 123, "magnetic_order": "none"}, "notes_on_the_results": {"notes": ["By Löwdin's projections, Sb's valence shell holds 1.60 s and 3.30 p electrons, of which the p orbital along the axis of Vzz holds 1.17 electrons, and the two across it 1.06 each on average. These counts move charge from anions to cations, so they compare only between sites with like neighbours, and to about 0.03 electron. In our tests an imbalance of under 0.2 electron followed the gradient poorly. In a few test crystals an s electron was worth about −19 mm/s of shift, and a p electron +1."]}, "run_times": {"this_property": ["r²SCAN+rVV10 single point with electric field gradients, 2 runs (9 atoms): 27 s (2,299 k-points) and 30 s (960 k-points) on 16 vCPUs (Intel Xeon).", "r²SCAN+rVV10 single point (9 atoms, 588 k-points): 1.8 min on 4 vCPUs (Intel Xeon).", "Together these used 22 vCPU-minutes."]}}